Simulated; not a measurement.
{"formula": "Pd4AuSn", "space_group": "C2/m", "property": "electric field gradients and quadrupole couplings", "method": {"name": "r²SCAN", "program": "our DFT code", "known_error": "These runs use's own PAW data, which differ from the ground state's."}, "notes": ["The gradients are for atoms at rest. Vzz is the tensor's principal value of largest size. A coupling is the size of eQVzz/h, for the isotope's tabulated quadrupole moment Q (Stone, IAEA, INDC(NDS)-0833, 2021). A site's number counts its element's sites in the structure's order.", "Spin–orbit coupling is left out, which can move the gradients at and beside Au and Sn. In our tests it moved some heavy elements' by next to nothing, and Bi's in Bi₂Se₃ by over half."], "caution": "Some of these results are doubtful; see the notes after them.", "values": {"sites": {"Pd1": {"Vzz_1e21_V_per_m2": 3.92, "asymmetry": 0.08, "isotope": "105Pd", "quadrupole_coupling_size_MHz": 62.5, "highest_NQR_line_MHz": 18.7}, "Pd2": {"Vzz_1e21_V_per_m2": -3.15, "asymmetry": 0.38, "isotope": "105Pd", "quadrupole_coupling_size_MHz": 50.3, "highest_NQR_line_MHz": 14.7}, "Au": {"Vzz_1e21_V_per_m2": 12.1, "asymmetry": 0.16, "Vzz_axis": "towards a neighbouring Sn", "isotope": "197Au", "quadrupole_coupling_size_MHz": 160, "highest_NQR_line_MHz": 80.3}, "Sn": {"Vzz_1e21_V_per_m2": 8.65, "asymmetry": 0.2}}}, "structure": {"cell": {"a": 4.871, "b": 8.514, "c": 4.847, "beta": 106.2}, "sites": [["Pd", "4g", 0, 0.3349, 0], ["Pd", "4h", 0, 0.1658, 0.5], ["Au", "2a", 0, 0, 0], ["Sn", "2d", 0, 0.5, 0.5]], "relaxed_in": "r²SCAN", "starting_structure": "a calculated one from the Alexandria database"}, "ground_state": {"method": "r²SCAN", "program": "our DFT code", "energy_above_hull_meV_per_atom": 42, "magnetic_order": "none"}, "notes_on_the_results": {"notes": ["By Löwdin's projections in our DFT code, Au's d orbitals hold 9.70 electrons, and dxy + dx²−y² − (dxz + dyz)/2 − dz² is +0.04, with z along the axis of Vzz. These counts move charge from anions to cations, so they compare only between sites with like neighbours, and to about 0.03 electron. A positive imbalance makes Vzz more positive, but uneven p orbitals, which aren't counted, often outweigh it.", "The gradient at Pd1 and Pd2 is what is left of large parts that cancel. In our repeats of gradients over 0.3 × 10²¹ V/m² that passed our other checks, our DFT code's and VASP's sizes differed by over a quarter at 3 of 36 sites of Pd.", "The gradient at Au is less sure than the known error says. Those of linear gold(I) were 11 to 38% too small, and those of square-planar gold(III) up to 1.9 mm/s off, most of all where the measured one is near zero.", "At Pd1, Pd2 and Sn, a coarser mesh of k-points may change the gradient by up to a quarter, or by 0.04 × 10²¹ V/m² where it is small."]}, "run_times": {"this_property": ["Our DFT code, r²SCAN single point with electric field gradients (6 atoms, 4,500 k-points): 49 s on 16 vCPUs (Intel Xeon).", "Our DFT code, r²SCAN single point with electric field gradients on a coarser k-mesh as a check (6 atoms, 13×13×13 k-mesh): 2.0 min on 4 vCPUs (Intel Xeon).", "Our DFT code, r²SCAN single point (6 atoms, 10×10×10 k-mesh): 35 s on 4 vCPUs (AMD EPYC).", "Together these used 23 vCPU-minutes."]}}